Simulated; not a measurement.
{"formula": "Ba2AuSb3", "space_group": "Fmmm", "property": "electric field gradients and quadrupole couplings", "method": {"name": "r²SCAN+rVV10", "program": "dft", "known_error": "These runs use's own PAW data, which differ from the ground state's."}, "notes": ["The gradients are for atoms at rest. Vzz is the tensor's principal value of largest size. A coupling is the size of eQVzz/h, for the isotope's tabulated quadrupole moment Q (Stone, IAEA, INDC(NDS)-0833, 2021). A site's number counts its element's sites in the structure's order.", "Spin–orbit coupling is left out, which can move the gradients at and beside Au and Sb. In our tests it moved some heavy elements' by next to nothing, and Bi's in Bi₂Se₃ by over half."], "caution": "Some of these results are doubtful; see the notes after them.", "structure": {"cell": {"a": 9.617, "b": 10.39, "c": 16.215}, "sites": [["Ba", "8f", 0.25, 0.25, 0.25], ["Ba", "8g", 0.2418, 0, 0], ["Au", "8i", 0, 0, 0.3253], ["Sb", "8i", 0, 0, 0.1614], ["Sb", "16m", 0, 0.2204, 0.4114]], "relaxed_in": "r²SCAN+rVV10", "starting_structure": "a calculated one from the Alexandria database"}, "values": {"sites": {"Ba1": {"Vzz_1e21_V_per_m2": 1.89, "asymmetry": 0.96, "isotope": "137Ba", "quadrupole_coupling_size_MHz": 10.8, "highest_NQR_line_MHz": 6.16}, "Ba2": {"Vzz_1e21_V_per_m2": -5.06, "asymmetry": 0.8, "isotope": "137Ba", "quadrupole_coupling_size_MHz": 28.9, "highest_NQR_line_MHz": 15.9}, "Au": {"Vzz_1e21_V_per_m2": 25.9, "asymmetry": 0.63, "Vzz_axis": "along a", "isotope": "197Au", "quadrupole_coupling_size_MHz": 343, "highest_NQR_line_MHz": 183}, "Sb1": {"Vzz_1e21_V_per_m2": 45.5, "asymmetry": 0.61, "isotope": "121Sb", "quadrupole_coupling_size_MHz": 597, "highest_NQR_line_MHz": 168}, "Sb2": {"Vzz_1e21_V_per_m2": -36.1, "asymmetry": 0.58, "isotope": "121Sb", "quadrupole_coupling_size_MHz": 473, "highest_NQR_line_MHz": 134}}}, "ground_state": {"method": "r²SCAN+rVV10", "program": "dft", "energy_above_hull_meV_per_atom": 87, "magnetic_order": "none"}, "notes_on_the_results": {"notes": ["By Löwdin's projections in the DFT code, Au's d orbitals hold 9.68 electrons, and dxy + dx²−y² − (dxz + dyz)/2 − dz² is −0.09, with z along the axis of Vzz. These counts move charge from anions to cations, so they compare only between sites with like neighbours, and to about 0.03 electron. A positive imbalance makes Vzz more positive, but uneven p orbitals, which aren't counted, often outweigh it.", "The gradient at Au is less sure than the known error says. Those of linear gold(I) were 11 to 38% too small, and those of square-planar gold(III) up to 1.9 mm/s off, most of all where the measured one is near zero.", "At Ba1, Ba2, Sb1 and Sb2, a coarser mesh of k-points may change the gradient by up to a quarter, or by 0.04 × 10²¹ V/m² where it is small.", "Where the asymmetry is near 1, Vzz's sign and axis say little."]}, "run_times": {"this_property": ["r²SCAN+rVV10 single point with electric field gradients (12 atoms, 480 k-points): 3.0 min on 4 vCPUs (Intel Xeon).", "r²SCAN+rVV10 single point with electric field gradients on a coarser k-mesh as a check (12 atoms, 200 k-points): 34 s on 4 vCPUs (Intel Xeon).", "r²SCAN+rVV10 single point (12 atoms, 200 k-points): 11 s on 16 vCPUs (AMD EPYC).", "Together these used 17 vCPU-minutes."]}}